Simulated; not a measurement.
{"formula": "CoNi", "space_group": "Pmmn", "property": "Bader charges", "method": {"name": "r²SCAN, with Bader's analysis of the density", "program": "our DFT code", "known_error": "In our tests on over 100 crystals, our DFT code's and VASP's mean charges of an element differed by 0.01 e in the median, and by about 0.3 e at most, in perchlorates, where our DFT code's match a calculation with all the electrons."}, "notes": ["A Bader charge is not an oxidation state: in a salt it's usually smaller, and in an alloy it also counts how the atoms share the space.", "Our own script averages the atoms' charges, and gives any maximum of the density on a bond between two like atoms of a non-metal or metalloid to those atoms.", "Electrons between the atoms, as in an electride, count as an atom's unless the density has a maximum there.", "The remaining notes are on the crystal's structure and ground state.", "r²SCAN puts the magnetic metals Cr, Fe and Co too low in energy beside many of their compounds, so one that has been made can seem unstable, most of all where that element is among its competing phases.", "r²SCAN can give a metal moments that are too large, or that the real one lacks, and can choose the wrong order."], "values": {"mean_charges_e": {"Co": 0.09, "Ni": -0.09}, "mean_basin_volumes_Å3": {"Co": 10.5, "Ni": 10.7}}, "structure": {"origin_choice": 2, "cell": {"a": 2.462, "b": 3.977, "c": 4.325}, "sites": [["Co", "2a", 0.25, 0.25, 0.087], ["Ni", "2b", 0.25, 0.75, 0.4179]], "relaxed_in": "r²SCAN", "starting_structure": "a calculated one from the Alexandria database"}, "ground_state": {"method": "r²SCAN", "program": "our DFT code", "energy_above_hull_meV_per_atom": 35, "magnetic_order": "ferromagnetic"}, "notes_on_the_results": {"notes": ["The remaining notes are on the crystal's structure and ground state.", "The crystal lies 35 meV per atom above another structure of this formula, one from our own calculations in space group Pmma."]}, "run_times": {"this_property": ["Our DFT code, r²SCAN single point with Bader charges (4 atoms, 4,752 k-points, spin-polarised): 84 s on 16 vCPUs (Intel Xeon)."]}}